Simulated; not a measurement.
{"formula": "Cs2CaCu2Cl6", "space_group": "C2/m", "property": "effective masses", "method": {"name": "r²SCAN+rVV10 without spin–orbit coupling or phonons, as the bare bands' conductivity masses, averaged over each edge's carriers at 300 K", "program": "The DFT code and BoltzTraP2 26.3.1", "known_error": "We have no test on bands as narrow as its holes', whose masses depend strongly on the functional, and whose real carriers often hop as small polarons, while in our tests the electrons' masses of 12 semiconductors were 8% off HSE06's."}, "notes": ["A carrier's mass is the harmonic mean over directions.", "The distance to the next band is the least at one k-point, among the states within 0.1 eV of the edge.", "Coordinates of k are in the reciprocal axes of the conventional cell.", "The remaining notes are on the crystal's structure and ground state.", "r²SCAN binds monovalent Cu in halides too weakly against divalent Cu and the metal, by 0.3 to 0.5 eV for each Cu atom in our tests against measurement. So it makes the real CuCl, CuBr and CuI unstable, and halides with less Cu too stable.", "r²SCAN+rVV10 puts Cu's and Ag's filled d levels too high, so such a compound's gap is typically 1 to 2 eV too narrow, and can close."], "structure": {"cell": {"a": 12.938, "b": 7.467, "c": 7.565, "beta": 122.29}, "sites": [["Cs", "4i", 0.2383, 0, 0.7202], ["Ca", "2a", 0, 0, 0], ["Cu", "4i", 0.4377, 0, 0.2965], ["Cl", "4i", 0.2465, 0, 0.2224], ["Cl", "8j", 0.0193, 0.2457, 0.2759]], "relaxed_in": "r²SCAN+rVV10", "starting_structure": "a calculated one from the Alexandria database"}, "values": {"electron_mass_mₑ": 0.51, "electron_masses_by_direction_mₑ": {"along b": 0.42, "at 6° from a": 0.48, "at 6° from the normal to the ab plane": 0.68}, "electron_density_of_states_mass_mₑ": 0.5, "effective_density_of_conduction_states_at_300_K_per_cm3": 8.8e+18, "conduction_bottom_at": "Γ", "distance_to_the_next_conduction_band_eV": 0.83, "hole_mass_mₑ": 6.7, "hole_masses_by_direction_mₑ": {"along b": 4.1, "along a": 6.0, "normal to the ab plane": 29}, "hole_density_of_states_mass_mₑ": 8.4, "effective_density_of_valence_states_at_300_K_per_cm3": 6.1e+20, "valence_top_at": "zone-boundary point k = (0, 0, 0.5)", "distance_to_the_next_valence_band_eV": 0.0}, "ground_state": {"method": "r²SCAN+rVV10", "program": "dft", "energy_above_hull_meV_per_atom": 38, "magnetic_order": "none"}, "run_times": {"this_property": ["r²SCAN+rVV10 single point with band energies, 5 runs (11 atoms, 3×3×3 k-mesh): from 9 s (bands at 56 k-points) to 33 s (bands at 287 k-points) on 16 vCPUs (Intel Xeon), summing to 92 s.", "r²SCAN+rVV10 single point with band energies (11 atoms, 3×3×3 k-mesh, bands at 14 k-points): 16 s on 4 vCPUs (Intel Xeon).", "BoltzTraP2, band interpolation and Boltzmann transport (11 atoms, 6 bands, 533 irreducible k-points): 24 s on 4 vCPUs (AMD EPYC).", "Together these used 27 vCPU-minutes."]}}